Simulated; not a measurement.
{"property": "hyperfine couplings of a paramagnetic defect, as ESR and ENDOR would see them", "host": "θ-Al₂O₃", "formula": "Al2O3", "defect": "Ga on a site of Al next to a vacancy of O", "symbol": "Ga_Al–v_O", "charge": 1, "spin_S": "1/2", "lies_on": "site 1 of Al's 2 kinds (4 O at a mean 1.77 Å in the crystal) and site 1 of O's 3 kinds (3 Al at a mean 1.83 Å in the crystal)", "method": "Every coupling is calculated by DFT, and not measured, in the plane-wave PAW program VASP 6.6.1 (a patched build), with the tensors as in Szász, Hornos, Marsman and Gali (Phys. Rev. B 88, 075202). Each is under its method's name: the screened hybrid HSE06; DD-PBE0, an unscreened hybrid with a share of 1/ε∞ = 0.332 of exact exchange (with ε∞ from r²SCAN in our DFT code); the meta-GGA r²SCAN; or the GGA PBEsol. With less exact exchange a trapped carrier tends to spread further. The cell has 190 sites, on r²SCAN's lattice from our DFT code, with the Γ point alone, a cutoff of 405 eV and the PAW files Al_GW, Ga_d_GW and O. The starting structure and the spin came from an earlier search over sites, shapes and spins, in r²SCAN and HSE06 in our DFT code. HSE06 relaxed it at that spin, aiming at forces under 0.05 eV/Å. Each method was then made self-consistent at that one structure and spin, from HSE06's orbitals. The contact term includes VASP's perturbative term for the core's polarisation at O, which VASP finds with a GGA's potential in every method. It leaves out the frozen core's polarisation at Al and Ga. The calculation is scalar-relativistic, with no spin–orbit coupling, and so has no g shift and no orbital term. It has no vibrations either. Nuclear spins, moments and abundances are from EasySpin's table, after Stone (IAEA INDC(NDS)-0658 and 0650).", "lab_check": "For nuclei other than transition-metal guests' own, the method passed its check against 73 measured couplings of 45 centres: HSE06's median error in a coupling's size was 7%, with 65 within 30%. DD-PBE0's was 7%, r²SCAN's 10% and PBEsol's 19%. HSE06's median error in 16 measured quadrupole couplings' sizes was 8%, and 58 of 71 centres had the point group of their source's model. Signs weren't checked, and many of the measured values were read from abstracts or from others' tables. Another 8 measured centres have no finished calculation.", "known_error": "In tests in HSE06 on a few centres, the largest coupling of the atom with the most spin changed by up to 7% in a cell twice as large (5 centres, in SiC, AlN, Si₃N₄ and HfO₂), by up to 3% with a higher cutoff and finer grids (9 centres), and by under 1% when relaxed further (10). In the first two of those tests, weaker couplings changed by up to 11% and 6%. All of those were at the Γ point. For five more centres in smaller cells of InGaZnO₄, In₂O₃ and ZnO, three of them at a mean-value point, the higher cutoff and finer grids changed none by over 4%. In narrower gaps the spin reaches further, and the errors are larger: for Se⁺ in Si, in PBEsol, 512 sites on a mesh changed the nearest Si's coupling by about 20%, and a weaker one by over a factor of two. Each PAW file was tested on a few small radicals or free ions, against all-electron X2C in PySCF in the same functional, with the coupling's operator by our own code. Each isotope below has VASP's error in a for the worst test with s-like spin, and for the worst with pure p or d spin, whose a comes from polarisation alone, where there was such a test. Those errors are percentages of the all-electron HSE06 value, and a positive one lies on the side away from zero. With p or d spin, much of r²SCAN's and PBEsol's difference from HSE06 in a is this error in the core's treatment, so b and the atoms' spins compare the functionals more fairly. The field gradients weren't tested in that way. Quadrupole couplings of B, Zn, Ga, Ge and In may be somewhat off. Searching 61 defects again, with three times the random moves, found a lower state at 7 of their 183 stable charges (4%).", "definitions": "Couplings are for H = S·A·I, with the state's whole spin S, and include the sign of the isotope's magnetic moment. The isotropic part a is the contact term. The axial part b is half of the dipolar principal value of largest size, so an axial tensor has a + 2b along its axis and a − b across it. At g = 2, 28.0 MHz splits a line by 1 mT. Vzz is the electric field gradient's principal value of largest size, and η is |Vxx − Vyy|/|Vzz|. In the methods other than HSE06, b and Vzz are from the principal values whose axes lie nearest to HSE06's. An atom's spin is the net spin, in electrons, of all the space that is nearer to it than to any other atom, so a vacancy's is shared among its neighbours. The parts by angular momentum are those within its PAW sphere, which misses much of a diffuse orbital and can take in some of a neighbour's. Places are in Å from the defect's middle. They and the axes are in the Cartesian frame of the primitive cell below. A small v is a vacancy.", "notes": ["In the search this charge was never the lowest, at any Fermi level in the gap, so it would be seen only out of equilibrium, as after light or irradiation.", "The quadrupole coupling of Al may be somewhat too small, through its PAW file."], "structure_in_HSE06": {"in_words": "One Ga lies on a 4-fold site of Al, with 3 O at 1.83 to 1.87 Å. A 3-fold site of O is empty, 1.69 Å from the Ga.", "atoms_as_element_x_y_z_spin": ["Ga 0.18 0.00 0.82 0.48", "O 1.19 1.49 1.15 0.06", "O 1.19 -1.49 1.15 0.06", "O -1.10 0.00 2.19 0.03", "Al 0.19 1.62 -2.11 0.08", "Al 0.19 -1.62 -2.12 0.08", "O 0.31 0.00 -3.22 0.02"]}, "spin_on_all_atoms_by_element": {"HSE06": {"Al": 0.17, "Ga": 0.48, "O": 0.35}, "DD-PBE0": {"Al": 0.17, "Ga": 0.49, "O": 0.34}, "r²SCAN": {"Al": 0.16, "Ga": 0.48, "O": 0.36}, "PBEsol": {"Al": 0.17, "Ga": 0.44, "O": 0.38}}, "isotopes": {"⁶⁹Ga": {"I": "3/2", "γ/2π_MHz/T": 10.248, "Q_barn": 0.171, "natural_abundance_percent": 60.108, "tests_on_radicals": {"with s-like spin": {"all_electron_a_in_HSE06_MHz": 1783, "VASP's_error_percent": {"HSE06": -1, "r²SCAN": -3, "PBEsol": 0}}, "with pure p spin": {"all_electron_a_in_HSE06_MHz": -310, "VASP's_error_percent": {"HSE06": 22, "r²SCAN": 31, "PBEsol": 5}}, "VASP's_error_in_b_in_HSE06_percent": -2}}, "¹⁷O": {"I": "5/2", "γ/2π_MHz/T": -5.774, "Q_barn": -0.0256, "natural_abundance_percent": 0.038, "tests_on_radicals": {"with s-like spin": {"all_electron_a_in_HSE06_MHz": -275, "VASP's_error_percent": {"HSE06": 3, "r²SCAN": 15, "PBEsol": 6}}, "with pure p spin": {"all_electron_a_in_HSE06_MHz": -58.8, "VASP's_error_percent": {"HSE06": 5, "r²SCAN": 69, "PBEsol": 19}}, "VASP's_error_in_b_in_HSE06_percent": 2}}, "²⁷Al": {"I": "5/2", "γ/2π_MHz/T": 11.103, "Q_barn": 0.1466, "natural_abundance_percent": 100.0, "tests_on_radicals": {"with s-like spin": {"all_electron_a_in_HSE06_MHz": 640, "VASP's_error_percent": {"HSE06": -1, "r²SCAN": -5, "PBEsol": 0}}, "with pure p spin": {"all_electron_a_in_HSE06_MHz": -118, "VASP's_error_percent": {"HSE06": 4, "r²SCAN": 11, "PBEsol": -4}}, "VASP's_error_in_b_in_HSE06_percent": 0}}}, "about_the_shells": "No symmetry was imposed on the runs. The approximate point group has those of the crystal's operations that keep the nearby atoms within 0.07 Å (0.2 Å in a flexible network, if its bonds match), and the main spins and their couplings within 15%, in HSE06 or on a mesh if one was run. Spins and tensors are averaged over it, since the supercell and its k-point often have less symmetry than the defect. Where they split like nuclei by more than that, the group found is too low. A shell is the nuclei of one element that lie about as far from the defect's middle and whose principal values match within about 5% of the largest, by symmetry or by chance. Its values are their mean, and its place, neighbours and axis are those of one of them. Only the defect's own atoms, those with the most spin and the most strongly coupled are given, and none that lies nearly as close to the defect's image in the next cell. The values are for one frozen structure, whose spin can be gathered on fewer atoms than ESR finds. A real centre that hops or tunnels between like distortions shows their average, and one on another of the host's sites may differ.", "approximate_point_group": "Cs", "shells": [{"nucleus": "⁶⁹Ga", "count": 1, "role": "the defect's own and the one with the most spin in HSE06", "place_Å": "0.18 0.00 0.82", "neighbours": "3 O at 1.83 to 1.87 Å", "spin_on_each_atom": {"HSE06": 0.484, "DD-PBE0": 0.491, "r²SCAN": 0.48, "PBEsol": 0.444}, "spin_in_its_sphere_in_HSE06": {"s": 0.119, "p": 0.135, "d": 0.008}, "isotropic_a_MHz": {"HSE06": 2258, "DD-PBE0": 2281, "r²SCAN": 2313, "PBEsol": 2172}, "axial_b_MHz": {"HSE06": 86.4, "DD-PBE0": 88.0, "r²SCAN": 86.7, "PBEsol": 79.5}, "principal_values_in_HSE06_MHz": [2431, 2172, 2171], "axis_of_b_in_HSE06": "0.38 0.00 0.92", "quadrupole_coupling_eQVzz/h_MHz": {"HSE06": 16.1, "DD-PBE0": 15.7, "r²SCAN": 14.7, "PBEsol": 17.6}, "η_in_HSE06": 0.79}, {"nucleus": "¹⁷O", "count": 2, "place_Å": "1.19 -1.49 1.15", "from_the_nearest_atom_with_the_most_spin_Å": 1.83, "neighbours": "2 Al at 1.75 to 1.87 Å and 1 Ga at 1.83 Å", "spin_on_each_atom": {"HSE06": 0.064, "DD-PBE0": 0.063, "r²SCAN": 0.067, "PBEsol": 0.069}, "spin_in_its_sphere_in_HSE06": {"s": 0.004, "p": 0.052}, "isotropic_a_MHz": {"HSE06": -35.7, "DD-PBE0": -37.0, "r²SCAN": -38.0, "PBEsol": -32.2}, "core's_part_of_a_in_HSE06_MHz": 8.43, "axial_b_MHz": {"HSE06": -11.1, "DD-PBE0": -11.0, "r²SCAN": -11.7, "PBEsol": -11.4}, "principal_values_in_HSE06_MHz": [-57.9, -24.8, -24.5], "axis_of_b_in_HSE06": "0.50 -0.54 0.68", "quadrupole_coupling_eQVzz/h_MHz": {"HSE06": 5.09, "DD-PBE0": 5.1, "r²SCAN": 4.93, "PBEsol": 4.84}, "η_in_HSE06": 0.68}, {"nucleus": "¹⁷O", "count": 1, "place_Å": "-1.10 0.00 2.19", "from_the_nearest_atom_with_the_most_spin_Å": 1.87, "neighbours": "1 Ga at 1.87 Å and 3 Al at 1.92 to 1.97 Å", "spin_on_each_atom": {"HSE06": 0.034, "DD-PBE0": 0.033, "r²SCAN": 0.035, "PBEsol": 0.038}, "spin_in_its_sphere_in_HSE06": {"s": 0.003, "p": 0.028}, "isotropic_a_MHz": {"HSE06": -20.7, "DD-PBE0": -21.2, "r²SCAN": -21.6, "PBEsol": -19.2}, "core's_part_of_a_in_HSE06_MHz": 4.54, "axial_b_MHz": {"HSE06": -6.13, "DD-PBE0": -6.01, "r²SCAN": -6.43, "PBEsol": -6.51}, "principal_values_in_HSE06_MHz": [-32.9, -14.6, -14.5], "axis_of_b_in_HSE06": "-0.34 0.00 0.94", "quadrupole_coupling_eQVzz/h_MHz": {"HSE06": -2.84, "DD-PBE0": -2.81, "r²SCAN": -2.8, "PBEsol": -2.87}, "η_in_HSE06": 0.09}, {"nucleus": "²⁷Al", "count": 2, "place_Å": "0.19 -1.62 -2.12", "from_the_nearest_atom_with_the_most_spin_Å": 3.36, "neighbours": "5 O at 1.83 to 1.96 Å", "spin_on_each_atom": {"HSE06": 0.076, "DD-PBE0": 0.076, "r²SCAN": 0.071, "PBEsol": 0.075}, "spin_in_its_sphere_in_HSE06": {"s": 0.002, "p": 0.006, "d": 0.004}, "isotropic_a_MHz": {"HSE06": 16.1, "DD-PBE0": 14.0, "r²SCAN": 16.5, "PBEsol": 24.1}, "axial_b_MHz": {"HSE06": 3.59, "DD-PBE0": 3.52, "r²SCAN": 3.35, "PBEsol": 3.71}, "principal_values_in_HSE06_MHz": [23.2, 12.5, 12.5], "axis_of_b_in_HSE06": "-0.16 0.69 0.70", "quadrupole_coupling_eQVzz/h_MHz": {"HSE06": 8.35, "DD-PBE0": 8.44, "r²SCAN": 7.94, "PBEsol": 8.07}, "η_in_HSE06": 0.43}, {"nucleus": "¹⁷O", "count": 1, "place_Å": "0.31 0.00 -3.22", "from_the_nearest_atom_with_the_most_spin_Å": 4.05, "neighbours": "4 Al at 1.85 to 2.00 Å", "spin_on_each_atom": {"HSE06": 0.018, "DD-PBE0": 0.018, "r²SCAN": 0.018, "PBEsol": 0.018}, "spin_in_its_sphere_in_HSE06": {"s": 0.002, "p": 0.01}, "isotropic_a_MHz": {"HSE06": -12.9, "DD-PBE0": -12.8, "r²SCAN": -13.6, "PBEsol": -13.3}, "core's_part_of_a_in_HSE06_MHz": 1.54, "axial_b_MHz": {"HSE06": -2.34, "DD-PBE0": -2.38, "r²SCAN": -2.64, "PBEsol": -2.24}, "principal_values_in_HSE06_MHz": [-17.6, -10.6, -10.5], "axis_of_b_in_HSE06": "-0.02 0.00 1.00", "quadrupole_coupling_eQVzz/h_MHz": {"HSE06": -1.85, "DD-PBE0": -1.85, "r²SCAN": -1.89, "PBEsol": -1.76}, "η_in_HSE06": 0.95}, {"nucleus": "¹⁷O", "count": 2, "place_Å": "1.94 -1.45 -1.61", "from_the_nearest_atom_with_the_most_spin_Å": 3.34, "neighbours": "3 Al at 1.76 to 1.83 Å", "spin_on_each_atom": {"HSE06": 0.021, "DD-PBE0": 0.021, "r²SCAN": 0.021, "PBEsol": 0.021}, "spin_in_its_sphere_in_HSE06": {"s": 0.001, "p": 0.011}, "isotropic_a_MHz": {"HSE06": -10.7, "DD-PBE0": -10.9, "r²SCAN": -11.4, "PBEsol": -9.95}, "core's_part_of_a_in_HSE06_MHz": 1.65, "axial_b_MHz": {"HSE06": -2.45, "DD-PBE0": -2.48, "r²SCAN": -2.8, "PBEsol": -2.38}, "principal_values_in_HSE06_MHz": [-15.6, -8.29, -8.26], "axis_of_b_in_HSE06": "0.72 -0.48 -0.50", "quadrupole_coupling_eQVzz/h_MHz": {"HSE06": 4.3, "DD-PBE0": 4.31, "r²SCAN": 4.16, "PBEsol": 4.05}, "η_in_HSE06": 0.34}, {"nucleus": "¹⁷O", "count": 2, "place_Å": "-2.56 -1.44 0.37", "from_the_nearest_atom_with_the_most_spin_Å": 3.12, "neighbours": "3 Al at 1.75 to 1.89 Å", "spin_on_each_atom": {"HSE06": 0.024, "DD-PBE0": 0.024, "r²SCAN": 0.025, "PBEsol": 0.026}, "spin_in_its_sphere_in_HSE06": {"s": 0.001, "p": 0.012}, "isotropic_a_MHz": {"HSE06": -9.38, "DD-PBE0": -9.64, "r²SCAN": -10.6, "PBEsol": -8.7}, "core's_part_of_a_in_HSE06_MHz": 1.87, "axial_b_MHz": {"HSE06": -2.61, "DD-PBE0": -2.58, "r²SCAN": -3.1, "PBEsol": -2.84}, "principal_values_in_HSE06_MHz": [-14.6, -6.82, -6.73], "axis_of_b_in_HSE06": "0.90 0.36 -0.25", "quadrupole_coupling_eQVzz/h_MHz": {"HSE06": 2.72, "DD-PBE0": 2.73, "r²SCAN": 2.55, "PBEsol": 2.49}, "η_in_HSE06": 0.21}, {"nucleus": "¹⁷O", "count": 2, "place_Å": "-0.16 -2.92 -0.86", "from_the_nearest_atom_with_the_most_spin_Å": 3.39, "neighbours": "3 Al at 1.77 to 1.89 Å", "spin_on_each_atom": {"HSE06": 0.014, "DD-PBE0": 0.014, "r²SCAN": 0.015, "PBEsol": 0.015}, "spin_in_its_sphere_in_HSE06": {"s": 0.001, "p": 0.008}, "isotropic_a_MHz": {"HSE06": -6.65, "DD-PBE0": -6.77, "r²SCAN": -6.97, "PBEsol": -6.15}, "core's_part_of_a_in_HSE06_MHz": 1.23, "axial_b_MHz": {"HSE06": -1.87, "DD-PBE0": -1.89, "r²SCAN": -2.14, "PBEsol": -1.79}, "principal_values_in_HSE06_MHz": [-10.4, -4.81, -4.76], "axis_of_b_in_HSE06": "-0.14 0.98 0.12", "quadrupole_coupling_eQVzz/h_MHz": {"HSE06": 3.6, "DD-PBE0": 3.61, "r²SCAN": 3.45, "PBEsol": 3.36}, "η_in_HSE06": 0.12}], "agreement_between_methods": {"about": "Each is against HSE06. The overlap is 1 − Σ|s − s′|/Σ(|s| + |s′|) over all atoms, and is 1 where their spins are the same. The counts and the mean are over the shells above that have a principal value of 5 MHz or more in HSE06, and the mean is of the changes' sizes, in the principal value whose axis lies nearest to that of HSE06's largest.", "DD-PBE0": {"overlap_of_the_atoms'_spins": 0.99, "shells_with_the_same_sign_of_a": "8 of 8", "same_strongest_shell": true, "mean_change_in_the_largest_principal_value_percent": 2}, "r²SCAN": {"overlap_of_the_atoms'_spins": 0.98, "shells_with_the_same_sign_of_a": "8 of 8", "same_strongest_shell": true, "mean_change_in_the_largest_principal_value_percent": 7}, "PBEsol": {"overlap_of_the_atoms'_spins": 0.96, "shells_with_the_same_sign_of_a": "8 of 8", "same_strongest_shell": true, "mean_change_in_the_largest_principal_value_percent": 8}}, "host_crystal": {"space_group": "C2/m", "primitive_cell_Å": ["0.0000 2.9100 0.0000", "-1.3533 0.0000 5.4554", "5.9045 -1.4550 -0.0128"], "supercell_matrix": [[4, -1, 0], [1, -1, -2], [3, 2, 1]], "nearest_image_Å": 12.9}, "run_times": ["a rough start in PBEsol or PBEsol+U, an HSE06 relaxation, and the couplings in HSE06 and then in the three other methods, in VASP (189 atoms): 3,728 s on 16 vCPUs (Intel Xeon)."]}